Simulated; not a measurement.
{"formula": "Sr4ZrN4", "space_group": "P-1", "property": "phonon spectrum", "method": {"name": "harmonic phonons by finite displacements in r²SCAN", "program": "The DFT code for the forces and phonopy 4.13 for the interpolation, with our own scripts for the force constants and sums", "known_error": "In our tests of r²SCAN on insulators without moments, the highest optical frequency at Γ, without any longitudinal shift, was typically 1.3% from the measured one (91 crystals) and the entropy at 298 K 1.2% (62), with nine in ten within about 6 and 4%, but one soft polar mode was 30% too low."}, "notes": ["The force constants are from frozen waves at 8 distinct wavevectors, on a superlattice that is at least 12 Å across.", "The LO–TO splitting is from Born charges and ε∞ found by perturbation theory with r²SCAN.", "The optical frequencies at Γ are without the shift of the longitudinal modes.", "The sums over the modes are given whether or not the crystal survives to each temperature, and leave out anharmonicity and thermal expansion.", "An instability between the calculated wavevectors could be missed, as could a weak one to a uniform strain.", "The Debye temperature is that of a Debye spectrum with the same mean frequency, and can lie far from the usual one, which rests on the sound waves.", "The dispersion's lines are in the reciprocal axes of the conventional cell, and run from Γ up to the wave that doubles the primitive cell. A point with * is interpolated, which is least sure for the lowest branches, and can make a real mode imaginary. At ζ = 0 the longitudinal modes have their shift for that direction.", "Wavevectors q are in the reciprocal axes of the conventional cell.", "The remaining notes are on the crystal's structure and ground state.", "The gap in r²SCAN is typically 20 to 30% too narrow, by our tests."], "structure": {"cell": {"a": 6.48, "b": 6.47, "c": 9.686, "alpha": 79.84, "beta": 71.52, "gamma": 67.68}, "sites": [["Sr", "2i", 0.0199, 0.2693, 0.4283], ["Sr", "2i", 0.0934, 0.7552, 0.1794], ["Sr", "2i", 0.2624, 0.2518, 0.0181], ["Sr", "2i", 0.4546, 0.2338, 0.6059], ["Zr", "2i", 0.3481, 0.7156, 0.7595], ["N", "2i", 0.1391, 0.516, 0.804], ["N", "2i", 0.2037, 0.9718, 0.6159], ["N", "2i", 0.3235, 0.4826, 0.3692], ["N", "2i", 0.3399, 0.8691, 0.9347]], "relaxed_in": "r²SCAN", "starting_structure": "a calculated one from the Materials Project"}, "values": {"has_imaginary_modes": false, "highest_frequency_cm-1": 668, "optical_frequencies_at_gamma_cm-1": [49, 78, 86, 92, 99, 101, 107, 109, 114, 121, 129, 134, 135, 136, 144, 148, 150, 154, 169, 174, 175, 182, 196, 197, 198, 207, 209, 225, 228, 250, 268, 277, 301, 305, 318, 326, 332, 333, 352, 361, 384, 391, 411, 466, 472, 492, 495, 523, 581, 658, 662], "highest_longitudinal_frequency_at_gamma_cm-1": 666, "frequencies_at_zone_boundary_cm-1": {"q = (0, 0, 1/2)": [27, 46, 58, 60, 60, 83, 90, 95, 99, 104, 106, 112, 115, 117, 122, 135, 139, 145, 150, 155, 160, 165, 170, 174, 194, 194, 200, 204, 214, 222, 223, 236, 252, 264, 279, 286, 315, 320, 334, 337, 352, 354, 371, 374, 403, 404, 470, 472, 494, 502, 591, 597, 659, 662], "q = (0, 1/2, 0)": [35, 68, 70, 81, 83, 89, 101, 101, 103, 112, 117, 121, 123, 129, 130, 136, 137, 146, 147, 149, 152, 165, 167, 175, 187, 190, 194, 194, 202, 205, 245, 246, 254, 257, 276, 293, 303, 304, 319, 333, 354, 357, 374, 378, 392, 402, 478, 499, 513, 547, 562, 569, 657, 664], "q = (0, 1/2, 1/2)": [52, 69, 76, 80, 87, 92, 93, 99, 102, 110, 111, 114, 118, 126, 131, 136, 139, 149, 150, 155, 157, 161, 164, 170, 183, 185, 192, 195, 205, 212, 239, 240, 258, 267, 271, 287, 298, 316, 320, 340, 356, 361, 379, 380, 390, 394, 483, 483, 519, 540, 556, 576, 659, 662], "q = (1/2, 1/2, 1/2)": [57, 66, 72, 74, 77, 87, 90, 92, 96, 101, 108, 113, 118, 123, 126, 130, 138, 141, 145, 147, 157, 166, 177, 179, 182, 184, 186, 192, 208, 222, 228, 230, 236, 251, 268, 271, 309, 313, 330, 330, 354, 358, 372, 394, 397, 423, 472, 478, 516, 538, 547, 573, 664, 665], "q = (1/2, 1/2, 0)": [58, 67, 69, 73, 74, 80, 91, 92, 97, 105, 109, 118, 121, 125, 128, 134, 138, 139, 142, 143, 144, 166, 169, 182, 185, 186, 200, 204, 208, 219, 225, 229, 235, 259, 262, 271, 299, 312, 331, 344, 347, 363, 373, 397, 405, 408, 471, 477, 524, 532, 554, 564, 664, 666], "q = (1/2, 0, 1/2)": [59, 65, 67, 79, 88, 91, 98, 101, 104, 108, 108, 112, 113, 128, 131, 134, 140, 146, 155, 155, 159, 170, 171, 174, 182, 183, 186, 199, 201, 207, 233, 245, 247, 269, 275, 283, 299, 317, 327, 336, 348, 361, 374, 388, 392, 397, 493, 495, 509, 526, 532, 599, 658, 660], "q = (1/2, 0, 0)": [67, 69, 74, 80, 84, 87, 91, 99, 100, 109, 113, 118, 118, 127, 132, 135, 138, 142, 146, 151, 157, 158, 169, 176, 189, 191, 194, 197, 203, 207, 239, 248, 253, 264, 265, 281, 304, 318, 325, 327, 349, 362, 376, 378, 389, 417, 490, 495, 499, 524, 559, 585, 657, 662]}, "dispersion_cm-1": {"(ζ, 0, 0)": {"ζ = 0": [0, 0, 0, 49, 80, 86, 92, 100, 101, 107, 109, 114, 121, 129, 134, 135, 140, 148, 148, 150, 154, 171, 174, 175, 182, 197, 198, 204, 207, 225, 226, 233, 250, 268, 278, 301, 307, 324, 326, 333, 345, 352, 361, 385, 391, 413, 472, 492, 493, 520, 581, 581, 658, 663], "ζ = 1/4*": [37, 41, 61, 71, 83, 90, 91, 96, 105, 106, 110, 117, 122, 124, 132, 134, 137, 138, 146, 155, 158, 165, 174, 177, 184, 191, 200, 201, 206, 218, 230, 240, 251, 267, 273, 288, 305, 319, 328, 331, 349, 352, 371, 379, 394, 413, 479, 494, 497, 523, 569, 585, 658, 662], "ζ = 1/2": [67, 69, 74, 80, 84, 87, 91, 99, 100, 109, 113, 118, 118, 127, 132, 135, 138, 142, 146, 151, 157, 158, 169, 176, 189, 191, 194, 197, 203, 207, 239, 248, 253, 264, 265, 281, 304, 318, 325, 327, 349, 362, 376, 378, 389, 417, 490, 495, 499, 524, 559, 585, 657, 662]}, "(0, ζ, 0)": {"ζ = 0": [0, 0, 0, 49, 80, 86, 92, 99, 101, 107, 109, 114, 121, 129, 134, 135, 137, 144, 148, 150, 154, 169, 175, 182, 190, 197, 198, 207, 209, 225, 225, 229, 251, 268, 277, 301, 314, 323, 326, 333, 338, 352, 361, 391, 397, 411, 472, 479, 492, 518, 581, 591, 658, 666], "ζ = 1/4*": [27, 40, 55, 75, 84, 92, 93, 99, 102, 105, 107, 121, 121, 128, 129, 134, 136, 142, 146, 156, 159, 164, 175, 179, 189, 191, 194, 200, 206, 216, 238, 239, 253, 261, 266, 300, 307, 315, 323, 334, 344, 359, 371, 382, 395, 402, 478, 486, 506, 527, 569, 587, 657, 666], "ζ = 1/2": [35, 68, 70, 81, 83, 89, 101, 101, 103, 112, 117, 121, 123, 129, 130, 136, 137, 146, 147, 149, 152, 165, 167, 175, 187, 190, 194, 194, 202, 205, 245, 246, 254, 257, 276, 293, 303, 304, 319, 333, 354, 357, 374, 378, 392, 402, 478, 499, 513, 547, 562, 569, 657, 664]}, "(0, 0, ζ)": {"ζ = 0": [0, 0, 0, 49, 79, 86, 93, 99, 101, 107, 109, 114, 121, 130, 134, 135, 136, 144, 148, 150, 154, 170, 175, 179, 182, 197, 198, 205, 207, 225, 228, 232, 251, 268, 279, 301, 312, 318, 326, 333, 352, 352, 361, 384, 391, 415, 470, 472, 492, 508, 581, 605, 658, 662], "ζ = 1/4*": [17, 25, 44, 55, 70, 80, 89, 96, 102, 107, 110, 116, 119, 121, 128, 133, 140, 147, 148, 151, 157, 166, 169, 179, 187, 197, 201, 205, 209, 222, 228, 234, 251, 266, 279, 293, 312, 319, 331, 337, 348, 354, 369, 375, 397, 411, 470, 472, 493, 505, 585, 602, 659, 662], "ζ = 1/2": [27, 46, 58, 60, 60, 83, 90, 95, 99, 104, 106, 112, 115, 117, 122, 135, 139, 145, 150, 155, 160, 165, 170, 174, 194, 194, 200, 204, 214, 222, 223, 236, 252, 264, 279, 286, 315, 320, 334, 337, 352, 354, 371, 374, 403, 404, 470, 472, 494, 502, 591, 597, 659, 662]}}, "density_of_states": {"bin_width_cm-1": 40, "percent_of_modes": [1, 7, 16, 15, 13, 7, 7, 5, 7, 6, 2, 2, 4, 3, 3, 0, 4]}, "mean_frequency_cm-1": 250, "mean_frequency_by_element_cm-1": {"Sr": 132, "Zr": 231, "N": 374}, "debye_temperature_of_the_mean_frequency_K": 481, "widest_gap_cm-1": 42, "branch_groups": [{"branches": 46, "range_cm-1": [0, 424], "kinetic_energy_percent": {"Sr": 52, "N": 37, "Zr": 11}}, {"branches": 6, "range_cm-1": [466, 619], "kinetic_energy_percent": {"N": 86, "Zr": 14}}, {"branches": 2, "range_cm-1": [656, 668], "kinetic_energy_percent": {"N": 99}}], "zero_point_energy_meV_per_atom": 46.6, "vibrational_free_energy_meV_per_atom": {"50 K": 46, "100 K": 43, "200 K": 29, "298 K": 5, "600 K": -109, "1000 K": -316}, "vibrational_entropy_J_per_K_mol_atoms": {"50 K": 2.6, "100 K": 8.5, "200 K": 19.3, "298 K": 27.4, "600 K": 43.4, "1000 K": 55.9}, "isochoric_heat_capacity_J_per_K_mol_atoms": {"50 K": 5.4, "100 K": 12.1, "200 K": 18.8, "298 K": 21.5, "600 K": 23.9, "1000 K": 24.6}, "isochoric_specific_heat_at_298_K_J_per_g_K": 0.389, "mean_on_site_force_constant_N_per_m": {"Sr": 106, "Zr": 387, "N": 133}, "rms_displacement_along_one_axis_at_298_K_Å": {"Sr": 0.094, "Zr": 0.07, "N": 0.101}, "rms_displacement_along_one_axis_at_0_K_Å": {"Sr": 0.042, "Zr": 0.034, "N": 0.064}, "rms_displacement_by_axis_at_298_K_Å": {"Sr": {"a": 0.095, "b": 0.092, "c": 0.096}, "Zr": {"a": 0.07, "b": 0.068, "c": 0.072}, "N": {"a": 0.099, "b": 0.101, "c": 0.1}}}, "ground_state": {"method": "r²SCAN", "program": "dft", "energy_above_hull_meV_per_atom": 0, "magnetic_order": "none"}, "notes_on_the_results": {"notes": ["The zone's boundary is listed only where a wave doubles the cell. The softest mode there has 84% of its kinetic energy on Sr. Sr moves furthest."]}, "run_times": {"this_property": ["r²SCAN single point, 244 runs: from 10 s (18 atoms, 96 k-points) to 84 s (36 atoms, 48 k-points) on 16 vCPUs, summing to 1.9 h.", "r²SCAN DFPT permittivity and Born charges with their ground state (18 atoms, 75 k-points, further k-points of its own for the field's response): 78 s on 16 vCPUs (AMD EPYC).", "phonopy, phonon spectrum and thermal properties from given force constants (18 atoms): 18 s on 4 vCPUs (Intel Xeon).", "phonopy, phonon density of states from given force constants (18 atoms): 6 s on 4 vCPUs (Intel Xeon).", "phonopy, phonon dispersion from given force constants (18 atoms): 2 s on 4 vCPUs (Intel Xeon).", "Together these used 31 vCPU-hours."]}}